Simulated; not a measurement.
{"film": "hydrogenated amorphous silicon, with 10% H", "gas": "N₂", "method": "Plane-wave PAW DFT in VASP 6.6.1, at Γ, in fixed periodic cells with one neutral molecule or atom of the gas. The learned potential PET-MAD-S 1.6, with D3, proposed the sites and paths, and chose the optimiser's steps. Any structure here was then relaxed on r²SCAN+rVV10's own forces, with a cutoff of 400 eV and VASP's standard PAW datasets for most non-metals. Those settings also gave the vibrations, and leave multiple bonds such as N₂'s about 1% too long. Energies are single points at those structures, with more accurate datasets and a cutoff of 600 eV, in r²SCAN+rVV10, rev-vdW-DF2, PBE0-D3(BJ) and r²SCAN. The last lacks long-range dispersion, and any of them may prefer another site or path than the first's. Spin is assumed to be absent. Energies have no zero-point or thermal term, unless they say so.", "cells": "The film is modelled by 6 periodic cells, with no surface, which were chosen from 20 for a low energy, a wide gap and few dangling bonds. First learned NEP potentials quenched them from the melt at a median of about 20 K/ps and a chosen density, with springs against gas molecules, and the learned PET-MAD-S 1.6 annealed those. r²SCAN, in an earlier build of our DFT code, then aged each by keeping whichever of over 100 local disturbances lowered it, and r²SCAN+rVV10 relaxed it to zero stress. This case tried 5 of them, with their atoms relaxed again in VASP.", "check_against_measurements": "This case has no verdict of its own. r²SCAN+rVV10's medians, with zero-point energy, were compared with measurements by marks that were set beforehand. For He, Ne, H₂, O₂, Ar and N₂ in plain, melt-quenched amorphous SiO₂ they're 0.07 eV from silica glass's heats of solution on average, and five bind too strongly. That passes the mark of 0.1 eV, but is 64% of their mean size, so it shows little more than that they're small. SiO₂ of ordinary density that was built by bond switching does the same.", "known_errors": "These are in r²SCAN+rVV10, with percentages of the values' mean size. A case's cells scatter by 0.12 eV (33%) on average, as a standard deviation, so a median of five is itself rough. In cells of 22 films, nearly all of light elements, eight k-points, relaxing at the final settings, or single points in a second code (our DFT code) each moved the value by at most 0.006 eV (under 2%) on average, as did eight copies of the cell with one molecule, in the learned potential. A harder search from another seed found a site more than 0.05 eV lower in 1 of 30 cells, by 0.38 eV (57% of that one).", "film_alone": {"atoms_in_a_cell": {"H": 12, "Si": 108}, "density_g_per_cm3": 2.16, "median_gap_at_Γ_eV": {"r²SCAN+rVV10": 1.17, "rev-vdW-DF2": 1.01, "PBE0-D3(BJ)": 2.23, "r²SCAN": 1.18}}, "definitions": "A cell's energy of solution is that of moving one molecule or atom from the vacuum to the lowest site found in that cell, and is negative where it binds. The gas has to stay whole, with no new covalent bond, though it may bind to a metal's ion, and H₂O, NH₃, HF and H₂ to any cation. The potential relaxed it from dozens of starts in each cell, and r²SCAN+rVV10 from the lowest few of those. A real film also has rare sites that cells so small lack, which could hold the first of a gas more tightly. The gas's vibrations are harmonic, with the film held. One whose force constant is negative or under 0.05 eV/Å² is listed as soft, and is raised to that wherever it's used. The film's strain energy is that of its atoms as they stand, with the gas taken away, minus the relaxed film's. Two of the film's atoms count as bonded up to 0.33 Å beyond their covalent radii's sum, but not a metal to a metal, Si or Ge, nor two cations that only share an edge. A bond is listed as broken or made only if their distance also changes by more than 0.5 Å.", "cells_with_a_value": 5, "doubts": ["Some of these results are doubtful; see the notes after them."], "free_gas_in_r²SCAN+rVV10": {"bonds_Å": [1.111], "wavenumbers_per_cm": [2500]}, "median_energy_of_solution_eV": {"r²SCAN+rVV10": 0.05, "rev-vdW-DF2": 0.07, "PBE0-D3(BJ)": 0.0, "r²SCAN": 0.3}, "methods_with_dispersion_agree": {"on_the_sign": false, "spread_eV": 0.07}, "r²SCAN+rVV10's_median_with_the_gas's_zero-point_energy_eV": 0.08, "by_cell": {"cell 1": {"energy_above_the_free_gas_eV": {"r²SCAN+rVV10": 0.05, "rev-vdW-DF2": 0.07, "PBE0-D3(BJ)": 0.0, "r²SCAN": 0.3}, "r²SCAN+rVV10": {"zero-point_energy_above_the_free_gas's_eV": 0.03, "gas's_wavenumbers_per_cm": [60, 100, 110, 150, 170, 2450], "gas's_bonds_Å": [1.115], "nearest_contacts_Å": "N···H 2.35, N···H 2.40, N···H 2.61, N···H 2.77, N···H 2.85, N···Si 3.08", "gas's_Bader_charge": -0.08, "from_its_centre_to_the_untouched_film's_nearest_atom_Å": 2.35, "film's_largest_move_Å": "Si 0.16", "film's_strain_energy_eV": 0.07, "film's_bonds_changed": "none", "gas's_atoms_from_its_centre_Å": "N -0.26 0.47 0.15; N 0.26 -0.47 -0.15", "film's_atoms_within_4_Å_of_that_centre": "H -2.17 -0.11 -1.18; H 0.12 -0.54 -2.49; H -2.33 -0.69 1.24; H -0.38 -2.54 1.57; Si 2.35 1.27 1.58; H 1.58 -2.95 -0.67; H 2.79 0.88 -2.22; Si 3.30 -0.81 1.43; Si 0.83 1.41 3.36; Si -0.67 -0.20 -3.70; Si -3.63 0.16 -1.06; Si -2.65 -0.45 2.68; Si 0.15 -2.41 2.96; Si -0.64 -0.35 3.83; Si 2.49 3.01 -0.06"}}, "cell 2": {"energy_above_the_free_gas_eV": {"r²SCAN+rVV10": 0.43, "rev-vdW-DF2": 0.36, "PBE0-D3(BJ)": 0.36, "r²SCAN": 0.71}, "r²SCAN+rVV10": {"zero-point_energy_above_the_free_gas's_eV": 0.04, "gas's_wavenumbers_per_cm": [80, 150, 150, 210, 230, 2340], "gas's_bonds_Å": [1.122], "nearest_contacts_Å": "N···Si 2.77, N···Si 2.90, N···Si 3.15, N···Si 3.18, N···Si 3.19, N···Si 3.21", "gas's_Bader_charge": -0.2, "from_its_centre_to_the_untouched_film's_nearest_atom_Å": 2.77, "film's_largest_move_Å": "Si 0.15", "film's_strain_energy_eV": 0.09, "film's_bonds_changed": "none", "gas's_atoms_from_its_centre_Å": "N -0.19 0.26 0.46; N 0.19 -0.26 -0.46", "film's_atoms_within_4_Å_of_that_centre": "Si 0.13 -2.88 0.45; Si -1.34 2.80 -0.34; Si -2.49 1.09 -1.59; Si 2.72 1.63 0.48; Si 1.02 3.06 -0.31; Si 2.47 -2.34 0.33; Si -1.00 -2.25 2.40; Si -0.71 1.14 -3.22; Si -1.67 -2.85 -1.13; Si -3.29 -1.09 -0.89; Si 3.51 -0.38 -0.60; Si 2.21 1.00 2.69; Si -2.60 -0.48 2.73"}}, "cell 3": {"energy_above_the_free_gas_eV": {"r²SCAN+rVV10": -0.26, "rev-vdW-DF2": -0.27, "PBE0-D3(BJ)": -0.27, "r²SCAN": 0.0}, "r²SCAN+rVV10": {"zero-point_energy_above_the_free_gas's_eV": 0.03, "gas's_wavenumbers_per_cm": [70, 80, 90, 120, 130, 2460], "gas's_bonds_Å": [1.114], "nearest_contacts_Å": "N···H 2.57, N···H 2.69, N···H 2.97, N···H 3.08, N···H 3.09, N···H 3.16", "gas's_Bader_charge": -0.07, "from_its_centre_to_the_untouched_film's_nearest_atom_Å": 2.61, "film's_largest_move_Å": "H 0.08", "film's_strain_energy_eV": 0.01, "film's_bonds_changed": "none", "gas's_atoms_from_its_centre_Å": "N 0.52 0.00 0.19; N -0.52 0.00 -0.19", "film's_atoms_within_4_Å_of_that_centre": "H -0.53 -2.49 0.81; H -1.90 0.56 1.91; H -0.29 -1.61 -2.67; H 1.57 -2.27 2.00; H -2.08 -2.23 -1.63; H -2.84 -1.17 1.61; Si 2.82 1.34 -1.58; Si 1.04 2.39 -2.65; H -3.66 0.57 0.37; Si -1.27 2.87 -2.03; Si 0.53 2.31 2.91; Si -1.78 1.63 2.95; Si -0.61 -0.63 -3.73; Si -2.15 1.01 -3.19"}}, "cell 4": {"energy_above_the_free_gas_eV": {"r²SCAN+rVV10": 0.16, "rev-vdW-DF2": 0.17, "PBE0-D3(BJ)": 0.11, "r²SCAN": 0.41}, "r²SCAN+rVV10": {"zero-point_energy_above_the_free_gas's_eV": 0.04, "gas's_wavenumbers_per_cm": [90, 110, 140, 180, 190, 2440], "gas's_bonds_Å": [1.115], "nearest_contacts_Å": "N···H 2.42, N···H 2.54, N···H 2.57, N···H 2.69, N···H 3.10, N···Si 3.18", "gas's_Bader_charge": -0.11, "from_its_centre_to_the_untouched_film's_nearest_atom_Å": 2.22, "film's_largest_move_Å": "H 0.27", "film's_strain_energy_eV": 0.09, "film's_bonds_changed": "none", "gas's_atoms_from_its_centre_Å": "N 0.31 0.34 0.31; N -0.31 -0.34 -0.31", "film's_atoms_within_4_Å_of_that_centre": "H 0.88 1.06 -2.06; H -1.99 -1.21 1.20; H -2.03 0.95 -1.70; H 2.76 -0.28 1.22; Si -1.77 -0.75 2.61; Si 1.05 0.15 -3.23; Si 0.89 -2.16 -2.64; Si 0.44 -1.30 3.26; Si 1.20 -3.31 -0.41; Si 2.40 -0.18 2.67; H -2.20 -2.76 -0.72; Si -0.06 2.88 2.20; Si 0.73 3.67 -0.02; Si -1.92 1.52 3.02; Si 0.45 -3.32 2.02; H 3.37 1.98 -0.68"}}, "cell 5": {"energy_above_the_free_gas_eV": {"r²SCAN+rVV10": -0.15, "rev-vdW-DF2": -0.15, "PBE0-D3(BJ)": -0.19, "r²SCAN": 0.1}, "r²SCAN+rVV10": {"zero-point_energy_above_the_free_gas's_eV": 0.03, "gas's_wavenumbers_per_cm": [70, 80, 90, 120, 130, 2470], "gas's_bonds_Å": [1.114], "nearest_contacts_Å": "N···H 2.52, N···H 2.54, N···H 2.61, N···H 2.72, N···H 2.79, N···H 3.01", "gas's_Bader_charge": -0.06, "from_its_centre_to_the_untouched_film's_nearest_atom_Å": 2.48, "film's_largest_move_Å": "H 0.16", "film's_strain_energy_eV": 0.03, "film's_bonds_changed": "none", "gas's_atoms_from_its_centre_Å": "N -0.21 -0.03 0.52; N 0.21 0.03 -0.52", "film's_atoms_within_4_Å_of_that_centre": "H -2.12 -1.54 -0.15; H 2.64 0.54 0.30; H 0.31 2.64 0.58; H 0.36 -2.17 1.76; H -0.13 1.63 2.75; H 2.81 -1.22 0.93; H -2.61 2.10 0.88; H -1.93 -1.20 2.68; Si 0.33 3.71 -0.46; Si -3.36 -1.47 -0.97; Si 3.40 1.74 -0.13; Si -0.66 1.79 -3.31; Si 0.85 -1.82 -3.27; H 0.34 -0.06 3.95"}}}, "notes_on_the_results": {"doubts": ["The gas broke up or bonded to the film in 99 of the learned potential's 906 relaxations to a site. Those runs are left out. Many starts force it into tight places, so that share isn't a likelihood. Such a reaction could hold it more tightly, or carry it through in another form."]}, "run_times": ["r²SCAN+rVV10 relaxation and vibrations of the free gas, in VASP (2 atoms): 443 s on 16 vCPUs (Intel Xeon).", "single points in r²SCAN+rVV10, then rev-vdW-DF2, then r²SCAN, then PBE0-D3(BJ), in VASP, 14 runs (2 to 122 atoms): 156 to 3,192 s each on 16 vCPUs (AMD EPYC, Intel Xeon).", "r²SCAN+rVV10 relaxation of the film alone, in VASP, 7 runs (120 atoms): 241 to 850 s each on 16 vCPUs (AMD EPYC, Intel Xeon).", "the search for sites and paths with the learned potential PET-MAD-S 1.6, 5 runs (122 atoms): 1,180 to 3,585 s each on 16 vCPUs (AMD EPYC).", "r²SCAN+rVV10 relaxation of the gas at a site, in VASP, 11 runs (122 atoms): 318 to 1,307 s each on 16 vCPUs (AMD EPYC, Intel Xeon).", "single points in r²SCAN+rVV10, in VASP, 8 runs (120 atoms): 313 to 566 s each on 16 vCPUs (AMD EPYC, Intel Xeon).", "r²SCAN+rVV10 vibrations of the gas in the held film, in VASP, 8 runs (122 atoms): 1,377 to 2,608 s each on 16 vCPUs (AMD EPYC, Intel Xeon).", "r²SCAN+rVV10 search for the saddle at a top, in VASP, 5 runs (122 atoms): 617 to 1,700 s each on 16 vCPUs (AMD EPYC, Intel Xeon).", "r²SCAN+rVV10 relaxations from both sides of the highest top, in VASP, 3 runs (122 atoms): 1,635 to 6,199 s each on 16 vCPUs (AMD EPYC)."]}